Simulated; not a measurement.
{"material": "amorphous Sn₀.₇Hf₀.₃O₂ on GaN", "family": "amorphous insulators on GaN and silicon carbide", "design": {"channel": "GaN", "host": "Sn", "guest": "Hf", "share": 0.3, "nitrogen": 0}, "what": "one periodic stack of amorphous Sn₀.₇Hf₀.₃O₂ and GaN(0001), with two interfaces", "formula": "Ga120Hf11Sn26H18N120O83", "method": "Quenched from the melt with the learned potential PET-MAD, and partly relaxed in r²SCAN with the channel's inner planes held. The barriers use this stack's line-up, HSE06 edges for the channel, and dielectric-dependent PBE0 edges for the vibrating glass. The channel is two mirrored halves, whose backs are capped with hydrogen and face each other across a gap.", "check_against_measurements": {"summary": "Barriers for holes were compared with 18 photoemission values from three groups, mostly of simple oxides on GaN. A change of insulator within one group's values was 0.63 eV off, against 1.03 eV for predicting no change, but among the metal oxides alone it was hardly better than predicting no change. Barriers for electrons failed the same check (1.6 eV off, no better than no change), and oxynitrides, the interface's own dipole and the other properties are unchecked.", "properties": {"barrier for holes": {"bar": "missed, with an error in a change of 0.63 eV, where 0.5 was allowed and predicting no change gives 1.03", "least_change_taken_as_resolved": "0.65 eV"}}, "failed": {"barrier for electrons": "an error in a change of 1.63 eV, against a bar of 0.50 and 1.60 for predicting no change"}}, "known_limit": "Against 12 measured cases on GaN and SiC, ten of this method's conduction edges were within about 0.8 eV, as often high as low. MgO's was about 3 eV too low, and that of an oxide of Al and Ti 1.5 eV too high. So a change in the barrier for electrons between insulators was no better than predicting none.", "caveats": ["By our own rule, a cell is partly crystallised if its cations' strongest Bragg peak is over half a perfect crystal's. Glassy ones have 0.15 to 0.4 of it, and some lie between.", "The hybrid's gaps of these glasses can miss those of real films by about 2 eV either way. Silica's is 9.9 eV against a measured 8.9 (Afanas'ev and Stesmans, 2000), and MgO's barriers on GaN are 2.3 eV for holes and 0.1 for electrons, against a measured 1.2 and 2.8 (Supardan and colleagues, 2019)."], "quench_ps": 13.8, "partly_crystallised": false, "strongest_bragg_peak_of_the_cations": 0.37, "barriers_ev": {"electrons": -0.496, "holes": 1.261}, "r2scan_gap_at_one_k_point_ev": 1.858, "largest_force_left_ev_angstrom": 0.083, "structure_from_learned_potential": {"lattice_angstrom": [[9.567, 5.524, 0.0], [-9.567, 5.524, 0.0], [0.0, 0.0, 46.183]], "sites_fractional": [["Ga", 0.9979, 0.4888, 0.6074], ["Ga", 0.1657, 0.8274, 0.6042], ["Ga", 0.0002, 0.9943, 0.6083], ["Ga", 0.1616, 0.3233, 0.6093], ["Ga", 0.3362, 0.6629, 0.6055], ["Ga", 0.33, 0.1649, 0.6076], ["Ga", 0.4996, 0.4977, 0.6073], ["Ga", 0.6658, 0.8297, 0.6093], ["Ga", 0.4985, 0.994, 0.6081], ["Ga", 0.6633, 0.3278, 0.6081], ["Ga", 0.8319, 0.6618, 0.6071], ["Ga", 0.8291, 0.1602, 0.6086], ["N", 0.1655, 0.6581, 0.5928], ["N", 0.3342, 0.9978, 0.594], ["N", 0.1629, 0.1609, 0.593], ["N", 0.33, 0.4918, 0.5943], ["N", 0.5021, 0.8309, 0.5933], ["N", 0.5, 0.332, 0.5934], ["N", 0.666, 0.6648, 0.5939], ["N", 0.8306, 0.9948, 0.5947], ["N", 0.6639, 0.1618, 0.594], ["N", 0.8322, 0.494, 0.5945], ["N", 0.9978, 0.8264, 0.5925], ["N", 0.9957, 0.3235, 0.5933], ["Ga", 0.1661, 0.6649, 0.5509], ["Ga", 0.3343, 0.0007, 0.5515], ["Ga", 0.1659, 0.166, 0.5516], ["Ga", 0.3323, 0.4978, 0.5517], ["Ga", 0.5011, 0.8337, 0.5513], ["Ga", 0.5002, 0.3332, 0.5515], ["Ga", 0.6666, 0.667, 0.5516], ["Ga", 0.8331, 0.9994, 0.5522], ["Ga", 0.6668, 0.1662, 0.5518], ["Ga", 0.8333, 0.4991, 0.5518], ["Ga", 0.9993, 0.8329, 0.551], ["Ga", 0.9995, 0.3316, 0.5516], ["N", 0.0, 0.5, 0.5374], ["N", 0.1667, 0.8333, 0.5374], ["N", 0.0, 0.0, 0.5374], ["N", 0.1667, 0.3333, 0.5374], ["N", 0.3333, 0.6667, 0.5374], ["N", 0.3333, 0.1667, 0.5374], ["N", 0.5, 0.5, 0.5374], ["N", 0.6667, 0.8333, 0.5374], ["N", 0.5, 0.0, 0.5374], ["N", 0.6667, 0.3333, 0.5374], ["N", 0.8333, 0.6667, 0.5374], ["N", 0.8333, 0.1667, 0.5374], ["Ga", 0.0, 0.5, 0.4951], ["Ga", 0.1667, 0.8333, 0.4951], ["Ga", 0.0, 0.0, 0.4951], ["Ga", 0.1667, 0.3333, 0.4951], ["Ga", 0.3333, 0.6667, 0.4951], ["Ga", 0.3333, 0.1667, 0.4951], ["Ga", 0.5, 0.5, 0.4951], ["Ga", 0.6667, 0.8333, 0.4951], ["Ga", 0.5, 0.0, 0.4951], ["Ga", 0.6667, 0.3333, 0.4951], ["Ga", 0.8333, 0.6667, 0.4951], ["Ga", 0.8333, 0.1667, 0.4951], ["N", 0.1667, 0.6667, 0.4812], ["N", 0.3333, 1.0, 0.4812], ["N", 0.1667, 0.1667, 0.4812], ["N", 0.3333, 0.5, 0.4812], ["N", 0.5, 0.8333, 0.4812], ["N", 0.5, 0.3333, 0.4812], ["N", 0.6667, 0.6667, 0.4812], ["N", 0.8333, 1.0, 0.4812], ["N", 0.6667, 0.1667, 0.4812], ["N", 0.8333, 0.5, 0.4812], ["N", 0.0, 0.8333, 0.4812], ["N", 1.0, 0.3333, 0.4812], ["Ga", 0.1667, 0.6667, 0.4388], ["Ga", 0.3333, 1.0, 0.4388], ["Ga", 0.1667, 0.1667, 0.4388], ["Ga", 0.3333, 0.5, 0.4388], ["Ga", 0.5, 0.8333, 0.4388], ["Ga", 0.5, 0.3333, 0.4388], ["Ga", 0.6667, 0.6667, 0.4388], ["Ga", 0.8333, 1.0, 0.4388], ["Ga", 0.6667, 0.1667, 0.4388], ["Ga", 0.8333, 0.5, 0.4388], ["Ga", 0.0, 0.8333, 0.4388], ["Ga", 1.0, 0.3333, 0.4388], ["N", 0.0, 0.5, 0.425], ["N", 0.1667, 0.8333, 0.425], ["N", 0.0, 0.0, 0.425], ["N", 0.1667, 0.3333, 0.425], ["N", 0.3333, 0.6667, 0.425], ["N", 0.3333, 0.1667, 0.425], ["N", 0.5, 0.5, 0.425], ["N", 0.6667, 0.8333, 0.425], ["N", 0.5, 0.0, 0.425], ["N", 0.6667, 0.3333, 0.425], ["N", 0.8333, 0.6667, 0.425], ["N", 0.8333, 0.1667, 0.425], ["Ga", 0.0, 0.5, 0.3826], ["Ga", 0.1667, 0.8333, 0.3826], ["Ga", 0.0, 0.0, 0.3826], ["Ga", 0.1667, 0.3333, 0.3826], ["Ga", 0.3333, 0.6667, 0.3826], ["Ga", 0.3333, 0.1667, 0.3826], ["Ga", 0.5, 0.5, 0.3826], ["Ga", 0.6667, 0.8333, 0.3826], ["Ga", 0.5, 0.0, 0.3826], ["Ga", 0.6667, 0.3333, 0.3826], ["Ga", 0.8333, 0.6667, 0.3826], ["Ga", 0.8333, 0.1667, 0.3826], ["N", 0.1667, 0.6667, 0.3687], ["N", 0.3333, 1.0, 0.3687], ["N", 0.1667, 0.1667, 0.3687], ["N", 0.3333, 0.5, 0.3687], ["N", 0.5, 0.8333, 0.3687], ["N", 0.5, 0.3333, 0.3687], ["N", 0.6667, 0.6667, 0.3687], ["N", 0.8333, 1.0, 0.3687], ["N", 0.6667, 0.1667, 0.3687], ["N", 0.8333, 0.5, 0.3687], ["N", 0.0, 0.8333, 0.3687], ["N", 1.0, 0.3333, 0.3687], ["H", 0.3333, 1.0, 0.3466], ["H", 0.1667, 0.1667, 0.3466], ["H", 0.3333, 0.5, 0.3466], ["H", 0.5, 0.8333, 0.3466], ["H", 0.6667, 0.6667, 0.3466], ["H", 0.6667, 0.1667, 0.3466], ["H", 0.8333, 0.5, 0.3466], ["H", 0.0, 0.8333, 0.3466], ["H", 1.0, 0.3333, 0.3466], ["Ga", 0.0034, 0.4998, 0.9991], ["Ga", 0.1719, 0.8401, 0.0042], ["Ga", 0.0021, 0.0005, 0.9998], ["Ga", 0.1705, 0.3323, 0.9978], ["Ga", 0.3402, 0.6707, 0.0061], ["Ga", 0.3396, 0.1707, 0.0004], ["Ga", 0.5076, 0.5012, 0.9982], ["Ga", 0.6664, 0.8304, 0.0001], ["Ga", 0.5017, 0.999, 0.0008], ["Ga", 0.67, 0.3319, 1.0], ["Ga", 0.838, 0.6669, 0.0018], ["Ga", 0.8324, 0.1648, 0.9969], ["N", 0.1709, 0.6684, 0.0144], ["N", 0.339, 0.0059, 0.0153], ["N", 0.1711, 0.1679, 0.014], ["N", 0.3391, 0.5015, 0.0126], ["N", 0.5044, 0.8351, 0.0158], ["N", 0.5044, 0.3354, 0.014], ["N", 0.6706, 0.6649, 0.0145], ["N", 0.8328, 0.9994, 0.0129], ["N", 0.669, 0.1653, 0.0139], ["N", 0.837, 0.4989, 0.014], ["N", 0.0012, 0.8344, 0.0154], ["N", 0.0028, 0.3322, 0.0121], ["Ga", 0.1659, 0.6661, 0.057], ["Ga", 0.335, 0.002, 0.0569], ["Ga", 0.1673, 0.1666, 0.0558], ["Ga", 0.3341, 0.4982, 0.056], ["Ga", 0.502, 0.8349, 0.0574], ["Ga", 0.5008, 0.3336, 0.0559], ["Ga", 0.6668, 0.6661, 0.0561], ["Ga", 0.8332, 0.0004, 0.0553], ["Ga", 0.6678, 0.1668, 0.0558], ["Ga", 0.8335, 0.4995, 0.0561], ["Ga", 0.9992, 0.8339, 0.0569], ["Ga", 0.0001, 0.3323, 0.0549], ["N", 0.0, 0.5, 0.0701], ["N", 0.1667, 0.8333, 0.0701], ["N", 0.0, 0.0, 0.0701], ["N", 0.1667, 0.3333, 0.0701], ["N", 0.3333, 0.6667, 0.0701], ["N", 0.3333, 0.1667, 0.0701], ["N", 0.5, 0.5, 0.0701], ["N", 0.6667, 0.8333, 0.0701], ["N", 0.5, 0.0, 0.0701], ["N", 0.6667, 0.3333, 0.0701], ["N", 0.8333, 0.6667, 0.0701], ["N", 0.8333, 0.1667, 0.0701], ["Ga", 0.0, 0.5, 0.1125], ["Ga", 0.1667, 0.8333, 0.1125], ["Ga", 0.0, 0.0, 0.1125], ["Ga", 0.1667, 0.3333, 0.1125], ["Ga", 0.3333, 0.6667, 0.1125], ["Ga", 0.3333, 0.1667, 0.1125], ["Ga", 0.5, 0.5, 0.1125], ["Ga", 0.6667, 0.8333, 0.1125], ["Ga", 0.5, 0.0, 0.1125], ["Ga", 0.6667, 0.3333, 0.1125], ["Ga", 0.8333, 0.6667, 0.1125], ["Ga", 0.8333, 0.1667, 0.1125], ["N", 0.1667, 0.6667, 0.1263], ["N", 0.3333, 1.0, 0.1263], ["N", 0.1667, 0.1667, 0.1263], ["N", 0.3333, 0.5, 0.1263], ["N", 0.5, 0.8333, 0.1263], ["N", 0.5, 0.3333, 0.1263], ["N", 0.6667, 0.6667, 0.1263], ["N", 0.8333, 1.0, 0.1263], ["N", 0.6667, 0.1667, 0.1263], ["N", 0.8333, 0.5, 0.1263], ["N", 0.0, 0.8333, 0.1263], ["N", 1.0, 0.3333, 0.1263], ["Ga", 0.1667, 0.6667, 0.1687], ["Ga", 0.3333, 1.0, 0.1687], ["Ga", 0.1667, 0.1667, 0.1687], ["Ga", 0.3333, 0.5, 0.1687], ["Ga", 0.5, 0.8333, 0.1687], ["Ga", 0.5, 0.3333, 0.1687], ["Ga", 0.6667, 0.6667, 0.1687], ["Ga", 0.8333, 1.0, 0.1687], ["Ga", 0.6667, 0.1667, 0.1687], ["Ga", 0.8333, 0.5, 0.1687], ["Ga", 0.0, 0.8333, 0.1687], ["Ga", 1.0, 0.3333, 0.1687], ["N", 0.0, 0.5, 0.1826], ["N", 0.1667, 0.8333, 0.1826], ["N", 0.0, 0.0, 0.1826], ["N", 0.1667, 0.3333, 0.1826], ["N", 0.3333, 0.6667, 0.1826], ["N", 0.3333, 0.1667, 0.1826], ["N", 0.5, 0.5, 0.1826], ["N", 0.6667, 0.8333, 0.1826], ["N", 0.5, 0.0, 0.1826], ["N", 0.6667, 0.3333, 0.1826], ["N", 0.8333, 0.6667, 0.1826], ["N", 0.8333, 0.1667, 0.1826], ["Ga", 0.0, 0.5, 0.2249], ["Ga", 0.1667, 0.8333, 0.2249], ["Ga", 0.0, 0.0, 0.2249], ["Ga", 0.1667, 0.3333, 0.2249], ["Ga", 0.3333, 0.6667, 0.2249], ["Ga", 0.3333, 0.1667, 0.2249], ["Ga", 0.5, 0.5, 0.2249], ["Ga", 0.6667, 0.8333, 0.2249], ["Ga", 0.5, 0.0, 0.2249], ["Ga", 0.6667, 0.3333, 0.2249], ["Ga", 0.8333, 0.6667, 0.2249], ["Ga", 0.8333, 0.1667, 0.2249], ["N", 0.1667, 0.6667, 0.2388], ["N", 0.3333, 1.0, 0.2388], ["N", 0.1667, 0.1667, 0.2388], ["N", 0.3333, 0.5, 0.2388], ["N", 0.5, 0.8333, 0.2388], ["N", 0.5, 0.3333, 0.2388], ["N", 0.6667, 0.6667, 0.2388], ["N", 0.8333, 1.0, 0.2388], ["N", 0.6667, 0.1667, 0.2388], ["N", 0.8333, 0.5, 0.2388], ["N", 0.0, 0.8333, 0.2388], ["N", 1.0, 0.3333, 0.2388], ["H", 0.3333, 1.0, 0.2609], ["H", 0.1667, 0.1667, 0.2609], ["H", 0.3333, 0.5, 0.2609], ["H", 0.5, 0.8333, 0.2609], ["H", 0.6667, 0.6667, 0.2609], ["H", 0.6667, 0.1667, 0.2609], ["H", 0.8333, 0.5, 0.2609], ["H", 0.0, 0.8333, 0.2609], ["H", 1.0, 0.3333, 0.2609], ["O", 0.261, 0.9379, 0.858], ["Sn", 0.4693, 0.3259, 0.6693], ["Sn", 0.9073, 0.8605, 0.8242], ["Sn", 0.4176, 0.4651, 0.7882], ["Sn", 0.4967, 0.825, 0.6763], ["O", 0.1362, 0.9607, 0.6972], ["O", 0.7458, 0.9589, 0.86], ["O", 0.6456, 0.5458, 0.9076], ["O", 0.3931, 0.9438, 0.7899], ["O", 0.4983, 0.6683, 0.7954], ["O", 0.7328, 0.6487, 0.7525], ["Sn", 0.6455, 0.1582, 0.6735], ["O", 0.2263, 0.7796, 0.9171], ["O", 0.9835, 0.0628, 0.8059], ["Sn", 0.8981, 0.6237, 0.7676], ["Hf", 0.137, 0.7378, 0.8768], ["Sn", 0.445, 0.0069, 0.8321], ["O", 0.8513, 0.4718, 0.8], ["O", 0.4664, 0.5132, 0.7466], ["Sn", 0.2066, 0.0793, 0.8766], ["O", 0.1514, 0.0872, 0.7468], ["O", 0.8524, 0.6802, 0.961], ["O", 0.3267, 0.6935, 0.7515], ["O", 0.7973, 0.8469, 0.9157], ["O", 0.1466, 0.5774, 0.8662], ["Hf", 0.9851, 0.2456, 0.6761], ["O", 0.2511, 0.2161, 0.8459], ["O", 0.5455, 0.4884, 0.9592], ["O", 0.756, 0.7098, 0.8504], ["O", 0.9939, 0.1133, 0.7054], ["O", 0.8183, 0.1578, 0.9575], ["Sn", 0.7976, 0.0493, 0.7805], ["O", 0.7226, 0.1682, 0.7557], ["Sn", 0.1425, 0.261, 0.7346], ["O", 0.3279, 0.9361, 0.7328], ["O", 0.8145, 0.9197, 0.7501], ["O", 0.8526, 0.791, 0.6962], ["O", 0.8258, 0.1645, 0.8968], ["O", 0.6105, 0.4771, 0.6971], ["O", 0.7205, 0.1244, 0.8122], ["Sn", 0.6886, 0.6825, 0.9401], ["O", 0.3529, 0.1747, 0.959], ["Sn", 0.59, 0.4233, 0.7402], ["Hf", 0.8838, 0.0072, 0.8929], ["Hf", 0.3065, 0.1013, 0.7184], ["O", 0.5851, 0.9967, 0.7036], ["O", 0.9747, 0.7707, 0.7988], ["O", 0.0085, 0.0142, 0.9609], ["O", 0.0027, 0.957, 0.8628], ["Sn", 0.7687, 0.1638, 0.854], ["O", 0.3814, 0.2896, 0.8975], ["O", 0.5849, 0.9003, 0.7654], ["O", 0.9874, 0.9645, 0.6464], ["Sn", 0.3581, 0.7448, 0.7924], ["O", 0.0134, 0.4692, 0.6471], ["O", 0.2062, 0.0121, 0.9163], ["O", 0.0814, 0.3822, 0.7125], ["Sn", 0.6753, 0.6629, 0.6739], ["O", 0.74, 0.8624, 0.8063], ["O", 0.8279, 0.6615, 0.6475], ["O", 0.7971, 0.3659, 0.8508], ["O", 0.9947, 0.2995, 0.8367], ["Sn", 0.1712, 0.161, 0.9411], ["O", 0.5713, 0.0826, 0.8652], ["Hf", 0.9752, 0.9267, 0.7278], ["Sn", 0.1283, 0.2531, 0.8167], ["O", 0.7309, 0.3787, 0.907], ["O", 0.3159, 0.2873, 0.7086], ["O", 0.1315, 0.301, 0.6481], ["O", 0.6404, 0.803, 0.65], ["O", 0.2245, 0.3236, 0.777], ["O", 0.4709, 0.9493, 0.9631], ["O", 0.5173, 0.1398, 0.9197], ["Sn", 0.1624, 0.6398, 0.6643], ["O", 0.6362, 0.3066, 0.6479], ["O", 0.7744, 0.438, 0.7435], ["O", 0.9613, 0.6388, 0.8508], ["O", 0.9576, 0.6736, 0.903], ["O", 0.4741, 0.1871, 0.818], ["O", 0.1688, 0.6116, 0.8067], ["Sn", 0.4148, 0.4144, 0.8625], ["O", 0.0177, 0.527, 0.9602], ["O", 0.153, 0.8003, 0.6438], ["O", 0.4837, 0.6134, 0.8675], ["O", 0.4789, 0.207, 0.7479], ["Hf", 0.6107, 0.7399, 0.7479], ["O", 0.5137, 0.9841, 0.6484], ["Sn", 0.0319, 0.6921, 0.9423], ["O", 0.3157, 0.4385, 0.8262], ["Hf", 0.8952, 0.3444, 0.7374], ["O", 0.4824, 0.175, 0.692], ["O", 0.0888, 0.1519, 0.9016], ["O", 0.811, 0.1555, 0.6491], ["Hf", 0.7802, 0.5402, 0.8755], ["O", 0.5173, 0.5064, 0.6479], ["Sn", 0.6586, 0.3491, 0.8164], ["Sn", 0.181, 0.7253, 0.7301], ["O", 0.6053, 0.7673, 0.9638], ["O", 0.3445, 0.6787, 0.6454], ["O", 0.3203, 0.1849, 0.6459], ["Hf", 0.6036, 0.7701, 0.8411], ["O", 0.4467, 0.8208, 0.8331], ["O", 0.5984, 0.4302, 0.8508], ["O", 0.3052, 0.7256, 0.696], ["O", 0.208, 0.3361, 0.9595], ["Hf", 0.5476, 0.3467, 0.9289], ["Sn", 0.7263, 0.2139, 0.929], ["Sn", 0.3456, 0.9738, 0.9375], ["O", 0.6656, 0.3167, 0.9604], ["Hf", 0.0143, 0.4993, 0.8319], ["O", 0.0485, 0.6747, 0.6935], ["Sn", 0.0097, 0.8217, 0.6676], ["Sn", 0.5208, 0.034, 0.7494], ["O", 0.5755, 0.7283, 0.7043], ["O", 0.823, 0.2776, 0.6972], ["O", 0.0364, 0.7901, 0.7433], ["O", 0.9693, 0.2308, 0.7617], ["O", 0.169, 0.8603, 0.9649], ["O", 0.5783, 0.4319, 0.7879], ["O", 0.0298, 0.5513, 0.7513]]}, "structure_after_r2scan": {"lattice_angstrom": [[9.567, 5.524, 0.0], [-9.567, 5.524, 0.0], [0.0, 0.0, 46.183]], "sites_fractional": [["Ga", 0.9989, 0.4921, 0.6077], ["Ga", 0.1652, 0.8307, 0.604], ["Ga", 0.9999, 0.9976, 0.6075], ["Ga", 0.1624, 0.3261, 0.6086], ["Ga", 0.3359, 0.666, 0.6061], ["Ga", 0.3305, 0.1691, 0.6073], ["Ga", 0.5001, 0.5017, 0.6067], ["Ga", 0.6655, 0.8333, 0.6087], ["Ga", 0.4986, 0.9979, 0.6077], ["Ga", 0.6629, 0.3317, 0.6076], ["Ga", 0.832, 0.6655, 0.6072], ["Ga", 0.8286, 0.1639, 0.6082], ["N", 0.1655, 0.661, 0.5932], ["N", 0.3339, 0.0011, 0.5941], ["N", 0.1632, 0.1637, 0.5927], ["N", 0.3303, 0.4959, 0.5942], ["N", 0.5012, 0.8338, 0.5933], ["N", 0.5003, 0.3358, 0.5931], ["N", 0.6667, 0.6686, 0.5937], ["N", 0.8303, 0.9986, 0.5946], ["N", 0.6636, 0.1655, 0.5939], ["N", 0.8333, 0.4977, 0.5948], ["N", 0.9975, 0.8291, 0.5923], ["N", 0.9958, 0.3273, 0.5934], ["Ga", 0.1662, 0.6651, 0.551], ["Ga", 0.3343, 0.0012, 0.5514], ["Ga", 0.166, 0.1665, 0.5513], ["Ga", 0.3324, 0.4986, 0.5516], ["Ga", 0.5009, 0.8339, 0.5513], ["Ga", 0.5001, 0.3337, 0.5513], ["Ga", 0.6669, 0.6675, 0.5514], ["Ga", 0.8329, 0.0, 0.552], ["Ga", 0.6667, 0.1667, 0.5516], ["Ga", 0.8335, 0.4997, 0.5519], ["Ga", 0.9991, 0.8331, 0.5508], ["Ga", 0.9995, 0.3322, 0.5516], ["N", 0.0, 0.5, 0.5374], ["N", 0.1667, 0.8333, 0.5374], ["N", 0.0, 0.0, 0.5374], ["N", 0.1667, 0.3333, 0.5374], ["N", 0.3333, 0.6667, 0.5374], ["N", 0.3333, 0.1667, 0.5374], ["N", 0.5, 0.5, 0.5374], ["N", 0.6667, 0.8333, 0.5374], ["N", 0.5, 0.0, 0.5374], ["N", 0.6667, 0.3333, 0.5374], ["N", 0.8333, 0.6667, 0.5374], ["N", 0.8333, 0.1667, 0.5374], ["Ga", 0.0, 0.5, 0.4951], ["Ga", 0.1667, 0.8333, 0.4951], ["Ga", 0.0, 0.0, 0.4951], ["Ga", 0.1667, 0.3333, 0.4951], ["Ga", 0.3333, 0.6667, 0.4951], ["Ga", 0.3333, 0.1667, 0.4951], ["Ga", 0.5, 0.5, 0.4951], ["Ga", 0.6667, 0.8333, 0.4951], ["Ga", 0.5, 0.0, 0.4951], ["Ga", 0.6667, 0.3333, 0.4951], ["Ga", 0.8333, 0.6667, 0.4951], ["Ga", 0.8333, 0.1667, 0.4951], ["N", 0.1667, 0.6667, 0.4812], ["N", 0.3333, 1.0, 0.4812], ["N", 0.1667, 0.1667, 0.4812], ["N", 0.3333, 0.5, 0.4812], ["N", 0.5, 0.8333, 0.4812], ["N", 0.5, 0.3333, 0.4812], ["N", 0.6667, 0.6667, 0.4812], ["N", 0.8333, 1.0, 0.4812], ["N", 0.6667, 0.1667, 0.4812], ["N", 0.8333, 0.5, 0.4812], ["N", 0.0, 0.8333, 0.4812], ["N", 1.0, 0.3333, 0.4812], ["Ga", 0.1667, 0.6667, 0.4388], ["Ga", 0.3333, 1.0, 0.4388], ["Ga", 0.1667, 0.1667, 0.4388], ["Ga", 0.3333, 0.5, 0.4388], ["Ga", 0.5, 0.8333, 0.4388], ["Ga", 0.5, 0.3333, 0.4388], ["Ga", 0.6667, 0.6667, 0.4388], ["Ga", 0.8333, 1.0, 0.4388], ["Ga", 0.6667, 0.1667, 0.4388], ["Ga", 0.8333, 0.5, 0.4388], ["Ga", 0.0, 0.8333, 0.4388], ["Ga", 1.0, 0.3333, 0.4388], ["N", 0.0, 0.5, 0.425], ["N", 0.1667, 0.8333, 0.425], ["N", 0.0, 0.0, 0.425], ["N", 0.1667, 0.3333, 0.425], ["N", 0.3333, 0.6667, 0.425], ["N", 0.3333, 0.1667, 0.425], ["N", 0.5, 0.5, 0.425], ["N", 0.6667, 0.8333, 0.425], ["N", 0.5, 0.0, 0.425], ["N", 0.6667, 0.3333, 0.425], ["N", 0.8333, 0.6667, 0.425], ["N", 0.8333, 0.1667, 0.425], ["Ga", 0.0, 0.5, 0.3826], ["Ga", 0.1667, 0.8333, 0.3826], ["Ga", 0.0, 0.0, 0.3826], ["Ga", 0.1667, 0.3333, 0.3826], ["Ga", 0.3333, 0.6667, 0.3826], ["Ga", 0.3333, 0.1667, 0.3826], ["Ga", 0.5, 0.5, 0.3826], ["Ga", 0.6667, 0.8333, 0.3826], ["Ga", 0.5, 0.0, 0.3826], ["Ga", 0.6667, 0.3333, 0.3826], ["Ga", 0.8333, 0.6667, 0.3826], ["Ga", 0.8333, 0.1667, 0.3826], ["N", 0.1667, 0.6667, 0.3687], ["N", 0.3333, 1.0, 0.3687], ["N", 0.1667, 0.1667, 0.3687], ["N", 0.3333, 0.5, 0.3687], ["N", 0.5, 0.8333, 0.3687], ["N", 0.5, 0.3333, 0.3687], ["N", 0.6667, 0.6667, 0.3687], ["N", 0.8333, 1.0, 0.3687], ["N", 0.6667, 0.1667, 0.3687], ["N", 0.8333, 0.5, 0.3687], ["N", 0.0, 0.8333, 0.3687], ["N", 1.0, 0.3333, 0.3687], ["H", 0.3333, 1.0, 0.3466], ["H", 0.1667, 0.1667, 0.3466], ["H", 0.3333, 0.5, 0.3466], ["H", 0.5, 0.8333, 0.3466], ["H", 0.6667, 0.6667, 0.3466], ["H", 0.6667, 0.1667, 0.3466], ["H", 0.8333, 0.5, 0.3466], ["H", 0.0, 0.8333, 0.3466], ["H", 1.0, 0.3333, 0.3466], ["Ga", 0.0018, 0.5024, 0.9985], ["Ga", 0.1704, 0.8423, 0.004], ["Ga", 0.9995, 0.0013, 0.0001], ["Ga", 0.1689, 0.3345, 0.9983], ["Ga", 0.3391, 0.6724, 0.0056], ["Ga", 0.3378, 0.1722, 0.0006], ["Ga", 0.5062, 0.5026, 0.9981], ["Ga", 0.6652, 0.8327, 0.0002], ["Ga", 0.4997, 0.9999, 0.0005], ["Ga", 0.6682, 0.3338, 0.9998], ["Ga", 0.8358, 0.6687, 0.0014], ["Ga", 0.8308, 0.1672, 0.9966], ["N", 0.1698, 0.6703, 0.014], ["N", 0.3378, 0.0076, 0.0153], ["N", 0.1693, 0.169, 0.014], ["N", 0.3382, 0.5032, 0.0126], ["N", 0.5031, 0.8368, 0.0156], ["N", 0.5032, 0.3373, 0.0139], ["N", 0.6689, 0.6667, 0.0143], ["N", 0.8315, 0.0021, 0.0129], ["N", 0.6672, 0.1671, 0.0135], ["N", 0.8356, 0.501, 0.0137], ["N", 0.9992, 0.8354, 0.0153], ["N", 0.0011, 0.3348, 0.0119], ["Ga", 0.1657, 0.6663, 0.0568], ["Ga", 0.3349, 0.0022, 0.0569], ["Ga", 0.167, 0.1667, 0.0559], ["Ga", 0.3342, 0.4987, 0.056], ["Ga", 0.5018, 0.8351, 0.0573], ["Ga", 0.5007, 0.3339, 0.0559], ["Ga", 0.6667, 0.6664, 0.0561], ["Ga", 0.833, 0.001, 0.0554], ["Ga", 0.6675, 0.1669, 0.0556], ["Ga", 0.8333, 0.4999, 0.0559], ["Ga", 0.9988, 0.8338, 0.0569], ["Ga", 0.9995, 0.3328, 0.0549], ["N", 0.0, 0.5, 0.0701], ["N", 0.1667, 0.8333, 0.0701], ["N", 0.0, 0.0, 0.0701], ["N", 0.1667, 0.3333, 0.0701], ["N", 0.3333, 0.6667, 0.0701], ["N", 0.3333, 0.1667, 0.0701], ["N", 0.5, 0.5, 0.0701], ["N", 0.6667, 0.8333, 0.0701], ["N", 0.5, 0.0, 0.0701], ["N", 0.6667, 0.3333, 0.0701], ["N", 0.8333, 0.6667, 0.0701], ["N", 0.8333, 0.1667, 0.0701], ["Ga", 0.0, 0.5, 0.1125], ["Ga", 0.1667, 0.8333, 0.1125], ["Ga", 0.0, 0.0, 0.1125], ["Ga", 0.1667, 0.3333, 0.1125], ["Ga", 0.3333, 0.6667, 0.1125], ["Ga", 0.3333, 0.1667, 0.1125], ["Ga", 0.5, 0.5, 0.1125], ["Ga", 0.6667, 0.8333, 0.1125], ["Ga", 0.5, 0.0, 0.1125], ["Ga", 0.6667, 0.3333, 0.1125], ["Ga", 0.8333, 0.6667, 0.1125], ["Ga", 0.8333, 0.1667, 0.1125], ["N", 0.1667, 0.6667, 0.1263], ["N", 0.3333, 1.0, 0.1263], ["N", 0.1667, 0.1667, 0.1263], ["N", 0.3333, 0.5, 0.1263], ["N", 0.5, 0.8333, 0.1263], ["N", 0.5, 0.3333, 0.1263], ["N", 0.6667, 0.6667, 0.1263], ["N", 0.8333, 1.0, 0.1263], ["N", 0.6667, 0.1667, 0.1263], ["N", 0.8333, 0.5, 0.1263], ["N", 0.0, 0.8333, 0.1263], ["N", 1.0, 0.3333, 0.1263], ["Ga", 0.1667, 0.6667, 0.1687], ["Ga", 0.3333, 1.0, 0.1687], ["Ga", 0.1667, 0.1667, 0.1687], ["Ga", 0.3333, 0.5, 0.1687], ["Ga", 0.5, 0.8333, 0.1687], ["Ga", 0.5, 0.3333, 0.1687], ["Ga", 0.6667, 0.6667, 0.1687], ["Ga", 0.8333, 1.0, 0.1687], ["Ga", 0.6667, 0.1667, 0.1687], ["Ga", 0.8333, 0.5, 0.1687], ["Ga", 0.0, 0.8333, 0.1687], ["Ga", 1.0, 0.3333, 0.1687], ["N", 0.0, 0.5, 0.1826], ["N", 0.1667, 0.8333, 0.1826], ["N", 0.0, 0.0, 0.1826], ["N", 0.1667, 0.3333, 0.1826], ["N", 0.3333, 0.6667, 0.1826], ["N", 0.3333, 0.1667, 0.1826], ["N", 0.5, 0.5, 0.1826], ["N", 0.6667, 0.8333, 0.1826], ["N", 0.5, 0.0, 0.1826], ["N", 0.6667, 0.3333, 0.1826], ["N", 0.8333, 0.6667, 0.1826], ["N", 0.8333, 0.1667, 0.1826], ["Ga", 0.0, 0.5, 0.2249], ["Ga", 0.1667, 0.8333, 0.2249], ["Ga", 0.0, 0.0, 0.2249], ["Ga", 0.1667, 0.3333, 0.2249], ["Ga", 0.3333, 0.6667, 0.2249], ["Ga", 0.3333, 0.1667, 0.2249], ["Ga", 0.5, 0.5, 0.2249], ["Ga", 0.6667, 0.8333, 0.2249], ["Ga", 0.5, 0.0, 0.2249], ["Ga", 0.6667, 0.3333, 0.2249], ["Ga", 0.8333, 0.6667, 0.2249], ["Ga", 0.8333, 0.1667, 0.2249], ["N", 0.1667, 0.6667, 0.2388], ["N", 0.3333, 1.0, 0.2388], ["N", 0.1667, 0.1667, 0.2388], ["N", 0.3333, 0.5, 0.2388], ["N", 0.5, 0.8333, 0.2388], ["N", 0.5, 0.3333, 0.2388], ["N", 0.6667, 0.6667, 0.2388], ["N", 0.8333, 1.0, 0.2388], ["N", 0.6667, 0.1667, 0.2388], ["N", 0.8333, 0.5, 0.2388], ["N", 0.0, 0.8333, 0.2388], ["N", 1.0, 0.3333, 0.2388], ["H", 0.3333, 1.0, 0.2609], ["H", 0.1667, 0.1667, 0.2609], ["H", 0.3333, 0.5, 0.2609], ["H", 0.5, 0.8333, 0.2609], ["H", 0.6667, 0.6667, 0.2609], ["H", 0.6667, 0.1667, 0.2609], ["H", 0.8333, 0.5, 0.2609], ["H", 0.0, 0.8333, 0.2609], ["H", 1.0, 0.3333, 0.2609], ["O", 0.2644, 0.9644, 0.8577], ["Sn", 0.4693, 0.3402, 0.669], ["Sn", 0.9086, 0.8858, 0.8235], ["Sn", 0.417, 0.4881, 0.7873], ["Sn", 0.4972, 0.839, 0.6762], ["O", 0.1362, 0.9784, 0.6961], ["O", 0.75, 0.9836, 0.8589], ["O", 0.6409, 0.558, 0.9067], ["O", 0.3949, 0.9701, 0.7895], ["O", 0.5002, 0.6911, 0.7947], ["O", 0.7311, 0.6716, 0.7523], ["Sn", 0.644, 0.1713, 0.6733], ["O", 0.2221, 0.7923, 0.9169], ["O", 0.9843, 0.0885, 0.8055], ["Sn", 0.8984, 0.6494, 0.7667], ["Hf", 0.1359, 0.7643, 0.8765], ["Sn", 0.4467, 0.0319, 0.8318], ["O", 0.8522, 0.4992, 0.7996], ["O", 0.4657, 0.5348, 0.7456], ["Sn", 0.2093, 0.1045, 0.8767], ["O", 0.1497, 0.1097, 0.7453], ["O", 0.8499, 0.6869, 0.9605], ["O", 0.3278, 0.7159, 0.7513], ["O", 0.7917, 0.8571, 0.9137], ["O", 0.1512, 0.6089, 0.8649], ["Hf", 0.9869, 0.2716, 0.6744], ["O", 0.2479, 0.2396, 0.8458], ["O", 0.5426, 0.4968, 0.9586], ["O", 0.7564, 0.733, 0.8489], ["O", 0.9957, 0.1374, 0.7042], ["O", 0.8148, 0.1664, 0.957], ["Sn", 0.7988, 0.0746, 0.7795], ["O", 0.7224, 0.1926, 0.7549], ["Sn", 0.1437, 0.285, 0.7332], ["O", 0.3269, 0.9575, 0.7328], ["O", 0.8126, 0.9433, 0.7488], ["O", 0.8516, 0.8076, 0.6955], ["O", 0.8272, 0.1834, 0.8964], ["O", 0.6111, 0.4928, 0.6968], ["O", 0.7262, 0.1531, 0.8114], ["Sn", 0.6896, 0.6947, 0.9394], ["O", 0.3471, 0.1767, 0.9591], ["Sn", 0.5889, 0.4442, 0.7399], ["Hf", 0.8823, 0.023, 0.8924], ["Hf", 0.3039, 0.1198, 0.7176], ["O", 0.5842, 0.0124, 0.7035], ["O", 0.9763, 0.7975, 0.7977], ["O", 0.9998, 0.0131, 0.961], ["O", 0.0052, 0.9794, 0.8624], ["Sn", 0.7741, 0.1897, 0.8534], ["O", 0.3844, 0.3037, 0.8957], ["O", 0.5841, 0.9239, 0.765], ["O", 0.9897, 0.9723, 0.6457], ["Sn", 0.3634, 0.7725, 0.792], ["O", 0.0173, 0.4759, 0.6482], ["O", 0.2033, 0.0237, 0.9154], ["O", 0.0839, 0.4086, 0.7112], ["Sn", 0.675, 0.6762, 0.6736], ["O", 0.7409, 0.8874, 0.8051], ["O", 0.8271, 0.6712, 0.6476], ["O", 0.801, 0.3923, 0.8505], ["O", 0.9988, 0.3288, 0.8358], ["Sn", 0.1624, 0.1617, 0.9419], ["O", 0.5768, 0.111, 0.8641], ["Hf", 0.9729, 0.9508, 0.7261], ["Sn", 0.1296, 0.2782, 0.8159], ["O", 0.7274, 0.3913, 0.9066], ["O", 0.3175, 0.3083, 0.7072], ["O", 0.131, 0.308, 0.6472], ["O", 0.6399, 0.8141, 0.6496], ["O", 0.224, 0.3461, 0.7759], ["O", 0.4625, 0.9509, 0.9629], ["O", 0.5145, 0.1481, 0.9196], ["Sn", 0.1631, 0.6508, 0.6652], ["O", 0.6351, 0.3173, 0.6475], ["O", 0.7748, 0.4624, 0.7429], ["O", 0.9618, 0.6657, 0.8504], ["O", 0.9543, 0.6863, 0.9031], ["O", 0.4758, 0.2121, 0.8176], ["O", 0.1716, 0.6403, 0.8055], ["Sn", 0.4166, 0.4359, 0.8616], ["O", 0.0126, 0.5321, 0.9594], ["O", 0.1495, 0.8046, 0.6437], ["O", 0.4836, 0.6343, 0.8663], ["O", 0.4784, 0.2289, 0.747], ["Hf", 0.6098, 0.7624, 0.7478], ["O", 0.5148, 0.9951, 0.6482], ["Sn", 0.0305, 0.6998, 0.9421], ["O", 0.3171, 0.4621, 0.8252], ["Hf", 0.8948, 0.3686, 0.7362], ["O", 0.4805, 0.1881, 0.6915], ["O", 0.0869, 0.167, 0.9024], ["O", 0.8114, 0.1703, 0.6487], ["Hf", 0.7808, 0.5577, 0.8752], ["O", 0.5184, 0.5188, 0.6473], ["Sn", 0.6604, 0.3733, 0.8157], ["Sn", 0.1813, 0.7475, 0.7302], ["O", 0.6093, 0.7805, 0.9632], ["O", 0.3435, 0.6874, 0.646], ["O", 0.3223, 0.1991, 0.6453], ["Hf", 0.6063, 0.793, 0.8403], ["O", 0.453, 0.8483, 0.8323], ["O", 0.6002, 0.4544, 0.8498], ["O", 0.3069, 0.7484, 0.6961], ["O", 0.1995, 0.337, 0.9596], ["Hf", 0.545, 0.3576, 0.9284], ["Sn", 0.7249, 0.227, 0.9288], ["Sn", 0.3416, 0.9848, 0.9378], ["O", 0.6621, 0.3249, 0.9601], ["Hf", 0.0185, 0.529, 0.831], ["O", 0.0468, 0.6871, 0.6936], ["Sn", 0.0093, 0.8312, 0.6676], ["Sn", 0.5213, 0.0573, 0.7487], ["O", 0.5746, 0.7441, 0.7039], ["O", 0.82, 0.2967, 0.6966], ["O", 0.0352, 0.8134, 0.7421], ["O", 0.9687, 0.2536, 0.7597], ["O", 0.1644, 0.8684, 0.9649], ["O", 0.5757, 0.4519, 0.7872], ["O", 0.0299, 0.5748, 0.7509]]}, "definitions": "The barrier for holes is the channel's valence edge less the insulator's, and that for electrons is the insulator's conduction edge less the channel's. By our own rule, the glass's valence edge passes over one filled level for every 20 anions, which in oxides usually puts it 0.2 to 0.7 eV under the highest, and with nitrogen can put it further. Its conduction edge passes over up to as many empty levels that are spread over fewer than ten atoms.", "run_times": ["r²SCAN and HSE06 on the channel's crystal (4 atoms): 11 s on 16 vCPUs (Intel Xeon).", "melt, quench and vibrations of the glass with PET-MAD, 6 runs (108 atoms): 1,080 to 2,006 s each on 4 vCPUs (AMD EPYC, Intel Xeon).", "r²SCAN relaxation of the glass in the DFT code, 6 runs (108 atoms): 212 to 473 s each on 16 vCPUs (Intel Xeon).", "levels of the glass in the DFT code, once with HSE06 and twice with dielectric-dependent PBE0, 6 runs (108 atoms): 682 to 1,866 s each on 16 vCPUs (Intel Xeon).", "melt and quench of the insulator on the channel with PET-MAD, 10 runs (288 atoms): 807 to 1,310 s each on 16 vCPUs (AMD EPYC, Intel Xeon).", "r²SCAN relaxation of the stack in the DFT code, 10 runs (378 atoms): 413 to 1,434 s each on 16 vCPUs (Intel Xeon)."]}